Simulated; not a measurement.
{"formula": "Ag10Si3S11", "space_group": "P-1", "property": "point defect", "of": {"defect": "Cl on S's site", "site": ["S", "2i", 0.4704, 0.4962, 0.1577]}, "method": {"name": "r²SCAN supercell at one k-point, searched from several starting structures in PBEsol, corrected for its size, and set against HSE06's band edges", "program": "VASP 6.6.1, with our DFT code for the band edges and the permittivity, and pydefect 0.10.1 for the correction"}, "notes": ["Only the nearest neighbours are listed, so longer bonds may be left out.", "The remaining notes are on the crystal's structure and ground state.", "r²SCAN puts Cu's and Ag's filled d levels too high, so such a compound's gap is typically 0.6 to 1.1 eV too narrow, and can close."], "caution": "Some of these results are doubtful; see the notes after them.", "values": {"host_band_gap_eV": 2.01, "stable_charges": [1, -1], "transition_levels": [{"charges": "+1/-1", "above_valence_band_eV": 1.68, "below_conduction_band_eV": 0.33}], "formation_energy_with_fermi_level_at_valence_band_top_eV": {"+1": -0.12, "-1": 3.23}, "formation_energy_with_fermi_level_in_mid_gap_eV": 0.89, "growth_for_these_energies": {"favours_the_defect": "most", "chemical_potentials_from_elements_at_0_K_eV": {"Cl": -1.51, "S": -0.55}, "in_equilibrium_with": ["elemental Ag", "solid SiCl₄ from the Materials Project", "solid Si₂S₃Cl₂ from OQMD"]}}, "structure": {"cell": {"a": 6.433, "b": 12.389, "c": 13.569, "alpha": 68.7, "beta": 80.06, "gamma": 79.15}, "sites": [["Ag", "2i", 0.0087, 0.2668, 0.3129], ["Ag", "2i", 0.0588, 0.687, 0.4706], ["Ag", "2i", 0.1143, 0.9625, 0.6534], ["Ag", "2i", 0.2051, 0.5852, 0.0357], ["Ag", "2i", 0.2349, 0.4007, 0.8316], ["Ag", "2i", 0.2864, 0.8375, 0.1225], ["Ag", "2i", 0.2851, 0.3615, 0.6297], ["Ag", "2i", 0.3278, 0.0234, 0.9009], ["Ag", "2i", 0.3916, 0.9674, 0.2989], ["Ag", "2i", 0.3367, 0.7308, 0.8108], ["Si", "2i", 0.1938, 0.1793, 0.0639], ["Si", "2i", 0.3024, 0.5137, 0.3021], ["Si", "2i", 0.4845, 0.2094, 0.4604], ["S", "2i", 0.0168, 0.5258, 0.6647], ["S", "2i", 0.0312, 0.3285, 0.1049], ["S", "2i", 0.1053, 0.0175, 0.1782], ["S", "2i", 0.1111, 0.2021, 0.911], ["S", "2i", 0.1945, 0.8639, 0.5141], ["S", "2i", 0.285, 0.1564, 0.609], ["S", "2i", 0.3232, 0.6796, 0.3084], ["S", "2i", 0.3954, 0.1718, 0.3365], ["S", "2i", 0.4704, 0.4962, 0.1577], ["S", "2i", 0.4705, 0.8186, 0.9456], ["S", "2i", 0.4819, 0.3963, 0.4295]], "relaxed_in": "r²SCAN", "starting_structure": "a calculated one from the Materials Project"}, "ground_state": {"method": "r²SCAN", "program": "our DFT code", "energy_above_hull_meV_per_atom": 0, "magnetic_order": "none"}, "notes_on_the_results": {"notes": ["Charges from +1 to −1 were calculated, in a supercell of 96 atoms whose images lie 12.8 Å apart. There, at one mean-value k-point, away from Γ, VASP relaxed 13 defect structures with PBEsol, and then, with r²SCAN, the best at each charge that the defect held. A relaxation stops, often at its first step in the second functional, once it is predicted to gain under 4 meV more in the first or 8 meV in the second, and that gain is counted. One that runs out of steps may have up to 50 meV left. The size correction (after Kumagai and Oba) uses a static permittivity of 11.3 to 14.7 by axis. Of three sites it is on the one that is lowest at a charge of +1, by 0.28 and 0.71 eV in PBEsol. Its other charges were started only there, and on another site its levels may differ. Of the eleven sites that S has, only three were calculated.", "Aligned by the mean electrostatic potential, HSE06's valence-band top lies 0.48 eV below r²SCAN's, and its conduction-band bottom 0.15 eV above r²SCAN's, whose gap is 1.38 eV with the supercell's settings. Unless it is said below, a deep level stays put while those edges move, so its depth changes by that edge's shift.", "The level (+1/−1) takes more than one electron at once (negative U), and there the charge 0 lies 0.31 eV higher by a hydrogen-like estimate.", "At a charge of +1, it has 1 Si at 2.09 Å, where S had 1 Si at 2.13 Å and 3 Ag at 2.41 to 2.76 Å (of which 3 Ag are now 3.22 to 3.73 Å away), and lies 0.3 Å off the site, and one Ag atom has moved 1.9 Å away from the defect's site. At a charge of −1, it has 4 Ag at 2.49 to 2.96 Å, where S had 1 Si at 2.13 Å and 3 Ag at 2.41 to 2.76 Å (of which 1 Si is now 3.26 Å away), and lies 1.1 Å off the site, and one Ag atom has moved 0.8 Å off its site.", "Cl₂ is taken as no richer than at 1000 K and 1 bar, and all else is at 0 K. With the Fermi level less than 0.12 eV above the valence-band top its energy is below zero, so it would form until it had pushed the Fermi level back.", "The remaining notes are on the crystal's structure and ground state.", "The crystal's relaxation moved far from the starting structure."], "on_the_method": {"known_error": "Twenty donors' levels were 0.15 eV from measured ones on average, but the seven deeper than 0.1 eV were 0.4 off and the worst 1.4; formation energies were 0.5 eV off for Schottky and Frenkel pairs, nearly all in halides, and a like calculation of neutral oxygen vacancies was 0.8 eV off."}}, "run_times": {"this_property": ["Our DFT code, r²SCAN single point (48 atoms, 12 k-points): 7 s on 16 vCPUs (AMD EPYC).", "Our DFT code, HSE06 single point with band energies (48 atoms, 6 k-points, bands at 1 k-point): 4.8 min on 32 vCPUs (Intel Xeon).", "Our DFT code, r²SCAN single point with band energies (48 atoms, 30 k-points, bands at 4 k-points): 61 s on 16 vCPUs (Intel Xeon).", "Our DFT code, r²SCAN DFPT Γ-point phonons, permittivity and Born charges with their ground state (48 atoms, 24 k-points, further k-points of its own for the field's response): 38 min on 16 vCPUs (Intel Xeon).", "Our DFT code, r²SCAN DFPT Γ-point phonons with their ground state (48 atoms, 72 k-points): 70 min on 16 vCPUs (Intel Xeon).", "pydefect, finite-size charge corrections, 12 runs: 2 to 3 s each on 4 vCPUs (Intel Xeon), summing to 26 s.", "Its runs, timed or not, include those on the perfect crystal, and any on an element, but not those behind its hull of competing phases."]}}